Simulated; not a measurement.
{"formula": "Rb2NaTiF6", "space_group": "Immm", "property": "quasiparticle band gap", "method": {"name": "G₀W₀ from r²SCAN, without phonons or spin–orbit coupling, but for the values that name the coupling", "program": "VASP 6.6.1", "known_error": "In our tests on 16 magnetic insulators of 3d metals, G₀W₀ from r²SCAN missed the measured gap, mostly an optical one, by 0.35 eV on average and by 1.1 at worst, and was usually too narrow."}, "notes": ["The d orbitals of Ti are filled as in the ground state, but neither r²SCAN nor G₀W₀ has a U.", "The least direct gap is taken within one spin.", "Excitations within a partly filled d shell can absorb light far below this gap.", "VASP gives the quasiparticle levels, in the ground state's magnetic order, and our own scripts extrapolate them in k-points and basis and interpolate them between k-points.", "Coordinates of k are in the reciprocal axes of the conventional cell.", "The remaining notes are on the crystal's structure and ground state.", "r²SCAN+U can choose the wrong magnetic order, or give one to a crystal that really has none.", "A U can give moments to a compound with one d electron that really has none, as it does the metal SrVO₃, and VO₂, whose ions really pair.", "With a U, an order of the d orbitals can distort a crystal far more than it really does."], "caution": "Some of these results are doubtful; see the notes after them.", "structure": {"cell": {"a": 5.943, "b": 6.047, "c": 8.558}, "sites": [["Rb", "4i", 0, 0, 0.2512], ["Na", "2b", 0, 0.5, 0.5], ["Ti", "2d", 0.5, 0, 0.5], ["F", "4j", 0.5, 0, 0.2653], ["F", "8n", 0.2294, 0.2649, 0]], "relaxed_in": "r²SCAN+U (U = 1.4 eV on Ti)", "starting_structure": "a calculated one from the Materials Project"}, "values": {"band_gap_eV": 4.65, "gap_type": "indirect, but nearly direct", "valence_top_at": "zone-boundary point k = (0, 0, 1)", "conduction_bottom_at": "Γ", "least_direct_gap_eV": 4.67, "least_direct_gap_at": "zone-boundary point k = (0, 0, 1)", "numerical_error_eV": 0.11, "band_gap_with_spin_orbit_eV": 4.65, "band_gap_in_r²SCAN_eV": 0.92, "distance_between_the_two_spins'_valence_tops_eV": 6.02, "distance_between_the_two_spins'_conduction_bottoms_eV": 0.55, "quasiparticle_weight_at_valence_top": 0.78, "quasiparticle_weight_at_conduction_bottom": 0.79}, "ground_state": {"method": "r²SCAN+U", "program": "our DFT code", "energy_above_hull_meV_per_atom": 0, "band_gap_eV": 1.97, "magnetic_order": "ferromagnetic", "kind_of_order_is_decided_in_this_method": false}, "notes_on_the_results": {"notes": ["Both edges belong to the majority spin.", "Other k-points, in another valley or along a flat band, lie so near an edge in energy that whether the gap is direct is too close to tell.", "The valence top of the majority spin lies 6.02 eV above the other spin's, and the conduction bottom of the majority spin lies 0.55 eV below the other spin's. The two bottoms lie 0.62 eV apart in r²SCAN+U and 0.59 eV apart in r²SCAN.", "By their charge within the atoms' spheres, the states at the top are 78% Ti d and 11% F p, and those at the bottom 78% Ti d. Those at the other spin's bottom are 78% Ti d. In these runs r²SCAN's own gap is 0.92 eV. The electrons' permittivity ε∞, in the RPA on r²SCAN's orbitals, is 2.1 on the finest mesh. The quasiparticles' weights Z are 0.78 at the top and 0.79 at the bottom.", "Convergence: meshes of 4 and 16 k-points, with the screening and the empty bands cut off at 100 eV, put the two edge states 4.99 eV apart. Extrapolating the mesh changes that by +0.01 eV, and extrapolating the basis by −0.35 eV. These steps are numerical, and only their sum is G₀W₀'s gap. The basis's effect was found on a coarse mesh, with cutoffs of up to 360 eV, and carried to these states by a fit on their orbitals. The gap's numerical error is about ±0.11 eV, mostly from the basis. The error of the conduction bottoms' distance is about ±0.13 eV.", "With spin–orbit coupling and the spins along c, the gap is 4.65 eV and the two spins' conduction bottoms lie 0.54 eV apart. The shifts are those of like states in self-consistent r²SCAN+U, at the edges' k-points and others near them in energy. That run has a U of 4 eV, starts from the collinear filling of the d orbitals, and tries no other.", "The remaining notes are on the crystal's structure and ground state.", "The crystal's relaxation began in space group Fm-3m with 10 atoms in the primitive cell, and didn't keep that symmetry.", "The magnetic order is undecided, since the lowest states are too close to rank with confidence.", "The gap depends on the order: in r²SCAN+U and on the same k-points, another state, with opposed spins and no net moment, has a gap that is 0.05 eV wider."]}, "run_times": {"this_property": ["Our DFT code, r²SCAN+U single point with band energies (10 atoms, 288 k-points, bands at 3 k-points, spin-polarised): 25 s on 4 vCPUs (Intel Xeon)."]}}